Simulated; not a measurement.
{"conductor": "Mo (bcc)", "boundary": "Σ5 (310)[001] symmetric tilt boundary", "disorientation_deg": 36.9, "guest": "Mg", "series": ["The resistance that guests add to the Σ5 (310)[001] symmetric tilt boundary of Mo (bcc)", "The resistance that Mg adds to conductors' grain boundaries"], "method": "Landauer transmission at zero bias between two semi-infinite perfect crystals, from plane-wave PAW DFT in our DFT code, in r²SCAN, PBEsol and LAK (the meta-GGA of Lebeda, Aschebrock and Kümmel), all on one structure. The junction's potential comes from a slab of 49 atoms, with about 15 Å or more of each crystal, k-points that span 38 Å or more, a Gaussian smearing of 0.1 eV and no search for lower electronic states. Each crystal's potential comes from a bulk run of its own. The plane waves fade out smoothly around 450 eV in r²SCAN, 300 eV in PBEsol and 570 eV in LAK. The conductance per area, G, is averaged over the electrons' energies at 300 K, with the atoms at rest, and is summed over 1,889 inequivalent k-points in r²SCAN, which the program refined. With G₁ and G₂ the perfect crystals' ballistic conductances, the specific resistance is 1/G − (1/G₁ + 1/G₂)/2, a formula that takes the arriving electrons' directions to be randomised. 1 fΩ m² is 10⁻¹⁵ Ω m². Those sizes and methods are of the cell with 6.37 guests per nm². The clean boundary has the same cutoffs, in its own repeat.", "structure_found_by": "The clean boundary is flat, ordered and at 0 K. 1,734 trials on interatomic potentials, ranked by the learned potential PET-MAD, proposed its forms. r²SCAN relaxed the best in a periodic bicrystal, whose boundaries are about 13 Å apart, and this is the lowest that ended soundly, or the simplest that ties with it. It was then set between two perfect crystals at r²SCAN's lattice, which were held at the offset of that bicrystal's grains, and r²SCAN relaxed the 19 Å between them again, in a slab with about 7 Å or more of each. At 1.27 guests per nm², a learned potential proposed the guest's sites, r²SCAN relaxed 4 of them, and the lowest sound one was taken. Each denser cell starts from that site in a smaller repeat, with no new search, so it needn't be the lowest form at its coverage, and whether it would form wasn't calculated. Every cell was relaxed as a bicrystal with guests at one of its two boundaries, whose grains could part and slide, and then between perfect crystals as the clean one was. The guests are an ordered array, and not a random one. The dilute guest had no moment over 0.1 μB, so no cell has spin.", "tests": "On 15 ordered grain boundaries in 11 conductors, 25 Å of each crystal in the slab changed the resistance by at most 0.5%. Relaxing a region about 10 Å thicker around each of those boundaries changed its resistance by at most 2%. As a second code, SIESTA with TBtrans repeated 200 of our smaller ordered boundaries in PBEsol, on the same structures and by the same formula. Of those, 95 had a guest, and 183 were drawn at random. It gave no result on 2 more. Our DFT code's whole resistance differed from SIESTA's by a median 1.3%, and by at most 20%. In seven null tests, in which the guest was the host's own atom in a shaken supercell, the resistance came within 1.5% of the clean boundary's, and our margin for a real change is twice that. Without the refined run, what the guests add in the main method moved by a median 0.2% of the clean boundary's resistance, and by at most 3%, in 51 cells of 19 cases. A null test at copper's coherent twin was then 3.6% off, so without that run the margin is 7% at a boundary that reflects under a tenth.", "lab_check": "We found no usable measurement of what a known amount of an impurity adds to a boundary's resistance. On elemental metals' clean boundaries this method missed its lab check, as in earlier studies, since real polycrystals resisted up to several times as much.", "the_dilute_site": {"about": "In r²SCAN, PBEsol and RPBE, on r²SCAN's structures, scaled to each method's lattice, at a fixed length and at 0 K. A negative energy favours the boundary over the guest's lowest site in the bulk. In 20 tests, twice the area moved such an energy by about 0.04 eV on average (3 to 6% of the mean size), and by 0.2 eV at most. The lab check above isn't of these energies.", "sort": "in place of Mo", "distance_from_the_boundary's_plane_A": 0.0, "segregation_energy_eV": {"r²SCAN": -0.23, "PBEsol": -0.19, "RPBE": -0.22}}, "by_coverage": [{"guests_per_nm2": 1.27, "guests'_spacing_along_their_rows_and_between_those_A": [9.3, 8.4], "doubts": ["Some of these results are doubtful; see the notes after them."], "results": {"r²SCAN": {"specific_resistance_fOhm_m2": 0.855, "conductance_per_fOhm_m2": 0.5986, "perfect_crystal's_ballistic_conductance_per_fOhm_m2": 1.23, "percent_of_channels_reflected": 51.2, "program's_estimate_of_the_k_sum's_error_in_the_conductance_percent": 0.9}, "PBEsol": {"specific_resistance_fOhm_m2": 0.816, "conductance_per_fOhm_m2": 0.6226, "perfect_crystal's_ballistic_conductance_per_fOhm_m2": 1.27, "percent_of_channels_reflected": 50.8, "program's_estimate_of_the_k_sum's_error_in_the_conductance_percent": 0.9}, "LAK": {"specific_resistance_fOhm_m2": 0.898, "conductance_per_fOhm_m2": 0.5734, "perfect_crystal's_ballistic_conductance_per_fOhm_m2": 1.18, "percent_of_channels_reflected": 51.5, "program's_estimate_of_the_k_sum's_error_in_the_conductance_percent": 0.8}}, "clean_boundary's_specific_resistance_fOhm_m2": {"r²SCAN": 0.668, "PBEsol": 0.638, "LAK": 0.703}, "added_resistance_fOhm_m2": {"r²SCAN": 0.187, "PBEsol": 0.179, "LAK": 0.195}, "added_as_percent_of_the_clean": {"r²SCAN": 28, "PBEsol": 28, "LAK": 28}, "agreement": "All 3 methods with a value have it raise the resistance, by 28%.", "in_r²SCAN": {"guest's_neighbours_within_1.25_times_its_shortest_bonds_A": {"Mo": [2.7, 2.7, 2.78, 2.78, 3.0, 3.0, 3.13, 3.13, 3.13, 3.13, 3.16, 3.16, 3.31, 3.31]}, "widening_over_the_clean_boundary_A": 0.02, "grains'_slide_from_the_start_A": 0.03, "largest_change_in_a_distance_under_3.5_A_from_the_start_A": 0.02, "guest's_Bader_charge_e": 1.55}, "notes_on_the_results": {"doubts": ["In r²SCAN and PBEsol and LAK this cell or the clean one lacks the second, refined self-consistent run, so their difference is less sure."]}}, {"guests_per_nm2": 3.19, "guests'_spacing_along_their_rows_and_between_those_A": [5.2, 6.0], "doubts": ["Some of these results are doubtful; see the notes after them."], "results": {"r²SCAN": {"specific_resistance_fOhm_m2": 1.02, "conductance_per_fOhm_m2": 0.5448, "perfect_crystal's_ballistic_conductance_per_fOhm_m2": 1.23, "percent_of_channels_reflected": 55.6, "program's_estimate_of_the_k_sum's_error_in_the_conductance_percent": 0.7}, "PBEsol": {"specific_resistance_fOhm_m2": 0.973, "conductance_per_fOhm_m2": 0.5673, "perfect_crystal's_ballistic_conductance_per_fOhm_m2": 1.27, "percent_of_channels_reflected": 55.2, "program's_estimate_of_the_k_sum's_error_in_the_conductance_percent": 0.8}, "LAK": {"specific_resistance_fOhm_m2": 1.09, "conductance_per_fOhm_m2": 0.5179, "perfect_crystal's_ballistic_conductance_per_fOhm_m2": 1.18, "percent_of_channels_reflected": 56.2, "program's_estimate_of_the_k_sum's_error_in_the_conductance_percent": 0.7}}, "clean_boundary's_specific_resistance_fOhm_m2": {"r²SCAN": 0.668, "PBEsol": 0.638, "LAK": 0.703}, "added_resistance_fOhm_m2": {"r²SCAN": 0.353, "PBEsol": 0.335, "LAK": 0.383}, "added_as_percent_of_the_clean": {"r²SCAN": 53, "PBEsol": 53, "LAK": 54}, "agreement": "All 3 methods with a value have it raise the resistance, by 53% to 54%.", "in_r²SCAN": {"guest's_neighbours_within_1.25_times_its_shortest_bonds_A": {"Mo": [2.71, 2.72, 2.79, 2.79, 2.98, 2.98, 3.1, 3.11, 3.14, 3.14, 3.15, 3.16, 3.31, 3.33]}, "widening_over_the_clean_boundary_A": 0.07, "grains'_slide_from_the_start_A": 0.11, "largest_change_in_a_distance_under_3.5_A_from_the_start_A": 0.16, "guest's_Bader_charge_e": 1.54}, "notes_on_the_results": {"doubts": ["In r²SCAN and PBEsol and LAK this cell or the clean one lacks the second, refined self-consistent run, so their difference is less sure."]}}, {"guests_per_nm2": 6.37, "guests'_spacing_along_their_rows_and_between_those_A": [3.2, 5.0], "doubts": ["Some of these results are doubtful; see the notes after them."], "results": {"r²SCAN": {"specific_resistance_fOhm_m2": 1.54, "conductance_per_fOhm_m2": 0.4253, "perfect_crystal's_ballistic_conductance_per_fOhm_m2": 1.23, "percent_of_channels_reflected": 65.3, "program's_estimate_of_the_k_sum's_error_in_the_conductance_percent": 0.7}, "PBEsol": {"specific_resistance_fOhm_m2": 1.45, "conductance_per_fOhm_m2": 0.4457, "perfect_crystal's_ballistic_conductance_per_fOhm_m2": 1.27, "percent_of_channels_reflected": 64.8, "program's_estimate_of_the_k_sum's_error_in_the_conductance_percent": 0.8}, "LAK": {"specific_resistance_fOhm_m2": 1.65, "conductance_per_fOhm_m2": 0.4006, "perfect_crystal's_ballistic_conductance_per_fOhm_m2": 1.19, "percent_of_channels_reflected": 66.2, "program's_estimate_of_the_k_sum's_error_in_the_conductance_percent": 0.7}}, "clean_boundary's_specific_resistance_fOhm_m2": {"r²SCAN": 0.668, "PBEsol": 0.638, "LAK": 0.703}, "added_resistance_fOhm_m2": {"r²SCAN": 0.869, "PBEsol": 0.816, "LAK": 0.949}, "added_as_percent_of_the_clean": {"r²SCAN": 130, "PBEsol": 128, "LAK": 135}, "agreement": "All 3 methods with a value have it raise the resistance, by 128% to 135%.", "in_r²SCAN": {"guest's_neighbours_within_1.25_times_its_shortest_bonds_A": {"Mo": [2.82, 2.82, 2.83, 2.83, 2.99, 2.99, 3.06, 3.06, 3.12, 3.12, 3.32, 3.32], "Mg": [3.15, 3.15]}, "widening_over_the_clean_boundary_A": 0.13, "grains'_slide_from_the_start_A": 0.37, "largest_change_in_a_distance_under_3.5_A_from_the_start_A": 0.25, "guest's_Bader_charge_e": 1.53}, "notes_on_the_results": {"doubts": ["From its start at the searched site the grains slid by 0.4 Å, and neighbours' distances changed by up to 0.2 Å. So the boundary has changed its form, and the added resistance includes that.", "In r²SCAN and PBEsol and LAK this cell or the clean one lacks the second, refined self-consistent run, so their difference is less sure."]}}], "the_boundary": {"about": "In r²SCAN, for the clean boundary in the periodic bicrystal. A bond joins atoms within 3.8 Å. An atom is disturbed if its neighbours lie, as a root mean square, over a tenth of the shortest bond from their places in either grain.", "lattice_constants_A": [3.151, 3.151, 3.151], "energy_J_m2": 1.835, "excess_volume_A3_per_A2": 0.24, "repeat's_area_A2": 15.7, "the_boundary's_plane_is": "no mirror or glide plane", "disturbed_atoms_per_nm2": 31.9, "net_bonds_missing_per_nm2": 12.7, "shortest_distances_A": {"bicrystal": {"Mo–Mo": 2.53}, "bulk": {"Mo–Mo": 2.73}}}, "structure_at_6.37_guests_per_nm2": {"guest's_place_among_the_atoms_between_counted_from_0": 9, "repeat_in_the_plane_A": [[3.1508, 0.0, 0.0], [1.5754, 4.9818, 0.0]], "lower_crystal": {"fills_the_heights_below_A": 3.611, "vectors_A": [[3.1508, 0.0, 0.0], [-1.5754, 4.9818, 0.0], [-1.5754, 1.9927, 0.9964]], "atoms_A": [["Mo", 2.828, 1.502, 6.102]]}, "atoms_between_A": [["Mo", 1.253, 2.499, 4.106], ["Mo", 2.829, 4.491, 5.107], ["Mo", 2.826, 1.507, 6.105], ["Mo", 1.252, 3.504, 7.105], ["Mo", 1.255, 0.502, 8.089], ["Mo", 2.829, 2.499, 9.081], ["Mo", 4.398, 4.509, 10.114], ["Mo", 1.239, 1.499, 11.016], ["Mo", 2.762, 3.414, 12.008], ["Mg", 2.971, 0.572, 13.266], ["Mo", 3.18, 3.414, 14.525], ["Mo", 1.553, 1.499, 15.517], ["Mo", 1.544, 4.509, 16.418], ["Mo", 3.114, 2.5, 17.451], ["Mo", 1.537, 0.502, 18.443], ["Mo", 1.54, 3.504, 19.428], ["Mo", 3.116, 1.507, 20.427], ["Mo", 3.113, 4.491, 21.425], ["Mo", 1.539, 2.5, 22.427]], "upper_crystal": {"fills_the_heights_above_A": 22.922, "vectors_A": [[-3.1508, 0.0, 0.0], [1.5754, -4.9818, 0.0], [1.5754, -1.9927, 0.9964]], "atoms_A": [["Mo", 1.539, 3.495, 19.434]]}}, "run_times": ["r²SCAN relaxation between two leads, in our DFT code, 2 runs (33 atoms): 31 to 107 s each on 16 vCPUs (AMD EPYC, Intel Xeon 6975P-C).", "r²SCAN relaxation of a bicrystal and its third vector, in our DFT code (130 atoms): 113 s on 32 vCPUs (AMD EPYC).", "r²SCAN relaxation of a bicrystal and its third vector, in our DFT code (130 atoms): 11 s on one H200.", "r²SCAN relaxation between two leads, in our DFT code, 2 runs (66 to 165 atoms): 194 to 788 s each on 32 vCPUs (AMD EPYC 9755).", "r²SCAN transmission in our DFT code, 2 runs (98 to 245 atoms): 96 to 313 s each on one H100.", "PBEsol transmission in our DFT code, 2 runs (98 to 245 atoms): 108 to 363 s each on one H100.", "LAK transmission in our DFT code, 2 runs (98 to 245 atoms): 129 to 403 s each on one H100.", "r²SCAN transmission in our DFT code, 2 runs (49 atoms): 608 to 1,786 s each on 16 vCPUs (AMD EPYC, AMD EPYC 9755).", "PBEsol transmission in our DFT code, 2 runs (49 atoms): 558 to 1,546 s each on 16 vCPUs (AMD EPYC, AMD EPYC 9755).", "LAK transmission in our DFT code, 2 runs (49 atoms): 961 to 2,209 s each on 16 vCPUs (AMD EPYC, AMD EPYC 9755).", "r²SCAN relaxation of a bicrystal and its third vector, in our DFT code, 4 runs (26 to 52 atoms): 18 to 151 s each on 16 vCPUs (AMD EPYC, AMD EPYC 9755)."]}